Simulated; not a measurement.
{"formula": "C17H16N4", "space_group": "Pc", "property": "Bader charges", "method": {"name": "r²SCAN+rVV10, with Bader's analysis of the density", "program": "our DFT code", "known_error": "In our tests on over 100 crystals, our DFT code's and VASP's mean charges of an element differed by 0.01 e in the median, and by about 0.3 e at most, in perchlorates, where our DFT code's match a calculation with all the electrons."}, "notes": ["Sites are numbered by element in the order of the structure's list, and are given only where an element's atoms differ by 0.05 e or more.", "A Bader charge is not an oxidation state: in a salt it's usually smaller, and in an alloy it also counts how the atoms share the space.", "Our own script averages the atoms' charges, and gives any maximum of the density on a bond between two like atoms of a non-metal or metalloid to those atoms."], "caution": "The crystal's structure or ground state is in some doubt; see the notes after the results.", "values": {"mean_charges_e": {"C": 0.25, "H": 0.05, "N": -1.26}, "charges_of_unlike_sites_e": {"C1": -0.04, "C2": 0.31, "C3": 0.7, "C4": -0.01, "C5": 0.02, "C6": 0.9, "C7": 0.01, "C8": 0.31, "C9": 0.02, "C10": 0.2, "C11": -0.02, "C12": 0.07, "C13": -0.02, "C14": 0.02, "C15": 0.89, "C16": -0.02, "C17": 0.96, "H1": 0.08, "H2": 0.04, "H3": 0.07, "H4": 0.0, "H5": 0.01, "H6": 0.1, "H7": 0.02, "H8": 0.0, "H9": 0.05, "H10": 0.06, "H11": 0.0, "H12": 0.01, "H13": 0.07, "H14": 0.06, "H15": 0.07, "H16": 0.1, "N1": -1.28, "N2": -1.23, "N3": -1.3, "N4": -1.22}, "mean_basin_volumes_Å3": {"C": 9.3, "H": 6.6, "N": 19.0}}, "structure": {"cell": {"a": 6.778, "b": 14.115, "c": 8.426, "beta": 121.77}, "sites": [["C", "2a", 0, 0.0014, 0], ["C", "2a", 0.014, 0.3439, 0.5289], ["C", "2a", 0.0442, 0.1711, 0.535], ["C", "2a", 0.0626, 0.0917, 0.0668], ["C", "2a", 0.1309, 0.0785, 0.6055], ["C", "2a", 0.1912, 0.281, 0.223], ["C", "2a", 0.2149, 0.4132, 0.5944], ["C", "2a", 0.2158, 0.2645, 0.8289], ["C", "2a", 0.2625, 0.1082, 0.2451], ["C", "2a", 0.3204, 0.201, 0.3226], ["C", "2a", 0.3419, 0.061, 0.7764], ["C", "2a", 0.3519, 0.4261, 0.8057], ["C", "2a", 0.4035, 0.0293, 0.3441], ["C", "2a", 0.4243, 0.33, 0.903], ["C", "2a", 0.5118, 0.2153, 0.5037], ["C", "2a", 0.5613, 0.49, 0.8699], ["C", "2a", 0.8632, 0.1744, 0.3416], ["H", "2a", 0.0844, 0.2972, 0.8497], ["H", "2a", 0.1419, 0.4811, 0.5265], ["H", "2a", 0.2591, 0.196, 0.8972], ["H", "2a", 0.235, 0.4596, 0.8422], ["H", "2a", 0.3299, 0.3884, 0.5483], ["H", "2a", 0.4604, 0.1181, 0.8539], ["H", "2a", 0.4994, 0.3384, 0.0531], ["H", "2a", 0.5081, 0.4408, 0.302], ["H", "2a", 0.5576, 0.2977, 0.8844], ["H", "2a", 0.5645, 0.0406, 0.4763], ["H", "2a", 0.6545, 0.5002, 1.0211], ["H", "2a", 0.6834, 0.4579, 0.8379], ["H", "2a", 0.8432, 0.0089, 0.3648], ["H", "2a", 0.8898, 0.3707, 0.5638], ["H", "2a", 0.9248, 0.333, 0.3786], ["H", "2a", 0.955, 0.1506, 0.9837], ["N", "2a", 0.0829, 0.3471, 0.1407], ["N", "2a", 0.0998, 0.253, 0.6259], ["N", "2a", 0.6694, 0.2239, 0.6557], ["N", "2a", 0.7128, 0.1697, 0.1874]], "relaxed_in": "r²SCAN+rVV10", "starting_structure": "a measured one from the Crystallography Open Database"}, "ground_state": {"method": "r²SCAN+rVV10", "program": "our DFT code", "energy_above_hull_meV_per_atom": 239, "magnetic_order": "none"}, "notes_on_the_results": {"notes": ["The remaining notes are on the crystal's structure and ground state.", "In our tests on crystals of molecules, so narrow a gap in r²SCAN+rVV10 was typically 25 to 40% narrower than HSE06's, which may itself be too narrow."]}, "run_times": {"this_property": ["Our DFT code, r²SCAN+rVV10 single point with Bader charges (74 atoms, 60 k-points): 54 s on 16 vCPUs (AMD EPYC)."]}}